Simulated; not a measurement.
{"material": "amorphous SiO₂/largely crystalline HfO₂ with an oxide layer of 75% Mg and 25% Li", "family": "dipole layers between amorphous silica and largely crystalline hafnia", "design": {"dopant": "Mg", "codopant": "Li", "share": 25}, "added_cations_1e14_per_cm2": {"Li": 1.81, "Mg": 5.44}, "method": "Learned potentials made this structure. NEP89 quenched the two films, and PET-MAD relaxed them, and then, with every mass set to 25 u, melted the middle of the stack at 5000 K, held it at 3200 K for 4.5 ps, cooled it to 1400 K in 9 ps and then to 100 K, and relaxed it. r²SCAN at 500 eV (PAW, Γ point, dipole correction) then relaxed it for up to 12 steps, towards 0.12 eV/Å. Atoms tagged 0 stayed where the potentials put them, and those tagged 2 moved as one body. The undoped stacks' and crystalline oxides' values were calculated beforehand in the DFT code, with the same PAW files. A threshold shift is the vacuum step of a blank, which is the same stack with a layer of HfO₂, less this stack's.", "check_against_measurements": "This method missed its check: for six elements, differences between mean shifts were 0.32 V off, where 0.25 was allowed and predicting no change gives 0.44. That supports a large change's direction, and not its size. The other quantities are unchecked. No measured shift was compared for Li.", "limits": "There is no silicon channel, gate metal or fixed charge, and the layer was put at the interface by hand. The potentials have no explicit long-range electrostatics. PET-MAD's energies favour large dipoles more than r²SCAN's do, so it probably exaggerates differences between layers. The slab's free faces can set its gap. The melt's height is fixed by an assumed volume for each oxide, which the added thickness mostly repeats.", "note": "This is one small glass. Its step scatters from glass to glass by 0.6 to 1.2 V, depending on the layer, so only the mean of many is a prediction. A state's shares are as the DFT code divides it among the atoms, and another division would give other shares.", "zero_of_the_shifts": "The blank only adds HfO₂ to HfO₂, which should shift nothing, yet its vacuum step lies 0.26 ± 0.05 V from that of the stack with no layer, for an unknown cause. So the zero of these shifts is unsure by about that much, and those from the blank were mostly more negative than the measured ones.", "threshold_shift_of_all_cells_V": {"mean": -0.521, "standard_error": 0.086, "cells": 126, "mean_from_the_stack_with_no_layer": -0.262}, "r2SCAN": {"vacuum_step_hafnia_less_silica_eV": 0.43, "slab_gap_eV": 3.329, "highest_filled_state_shares": {"Si": 0.0, "O": 0.95, "Hf": 0.05, "Mg": 0.0, "Li": 0.0}, "lowest_empty_state_shares": {"Si": 0.37, "O": 0.6, "Hf": 0.0, "Mg": 0.02, "Li": 0.02}, "threshold_shift_V": -1.826, "largest_force_left_eV_per_angstrom": 0.109, "dopants": {"Li": {"effective_coordination_number": 2.06, "oxygen_bond_angstrom": 1.835, "share_of_its_oxygens_on_Si": 1.0, "share_of_its_oxygens_on_Hf": 0.0}, "Mg": {"effective_coordination_number": 4.21, "oxygen_bond_angstrom": 2.016, "share_of_its_oxygens_on_Si": 0.75, "share_of_its_oxygens_on_Hf": 0.35}}, "Si_O_Si_bridges": 40, "oxygens_on_one_Si": 15, "O_O_bonds": 0}, "structure_from_the_learned_potentials": {"cell_angstrom": [10.5, 10.5, 28.0], "elements": "Si O O Si O O O O O O O O O O Si O O O O Si O Si O Si O O O Si O O Si O Si Si O O O O O Si O O Si Si Si Si Si O O O O O O Si Si O O O Si Si Si Si O O O O O O Si Si O O O O Hf O O Hf Hf O O Hf O O O O O Hf Hf O O Hf Hf O O Hf O O O O O Hf O O O Hf Hf Hf O O Hf O O O Hf O O O O O O O O Hf O Hf Hf Hf Hf O O O O O O O O Hf Hf Hf Hf O O O O O O Mg O Mg O Mg Li Li Mg Mg O O Mg", "tags": "100111110011010010000000101011011001100100010100000110010011110011111001221221222221111112221121211121212221121212221122112211212111221212221111111111111111111", "positions_angstrom": [[5.356, 4.931, 9.877], [6.033, 1.217, 6.371], [3.886, 8.082, 8.687], [6.142, 4.728, 15.133], [1.609, 2.861, 14.394], [5.637, 9.324, 12.908], [3.44, 0.095, 11.942], [8.265, 1.202, 10.784], [4.447, 2.524, 8.097], [1.002, 2.716, 5.334], [4.886, 3.639, 15.074], [10.264, 0.276, 9.671], [8.086, 0.843, 8.057], [1.08, 8.202, 9.581], [3.244, 1.565, 8.627], [6.092, 9.52, 7.903], [3.593, 5.613, 13.236], [9.304, 9.105, 8.105], [6.905, 5.936, 6.099], [1.547, 9.244, 5.938], [5.449, 5.414, 8.35], [9.769, 4.477, 8.567], [0.288, 3.91, 7.466], [2.596, 6.413, 6.061], [7.499, 9.983, 14.681], [10.462, 9.365, 5.659], [10.141, 6.638, 12.164], [6.982, 0.121, 7.073], [3.844, 2.718, 12.488], [6.952, 4.45, 13.773], [2.14, 1.703, 5.949], [1.979, 5.95, 11.158], [9.281, 8.08, 12.257], [4.805, 9.402, 8.874], [7.857, 9.764, 6.005], [9.191, 2.989, 9.07], [3.558, 7.97, 11.898], [8.753, 5.523, 7.876], [1.642, 5.239, 5.463], [0.588, 2.724, 13.138], [5.622, 3.816, 6.198], [9.032, 7.354, 6.042], [8.516, 5.862, 6.312], [6.101, 0.0, 14.029], [4.952, 2.414, 6.547], [2.979, 1.637, 11.705], [9.152, 8.893, 6.47], [4.192, 6.049, 6.041], [2.104, 0.169, 5.397], [2.278, 7.878, 5.356], [9.487, 4.816, 5.451], [2.938, 1.982, 10.116], [9.752, 1.875, 13.353], [5.515, 5.344, 6.714], [2.284, 7.912, 8.438], [5.261, 9.499, 10.421], [2.138, 6.531, 7.616], [2.01, 1.713, 7.585], [10.148, 9.085, 9.485], [4.435, 9.311, 11.856], [0.461, 5.479, 11.392], [8.896, 1.404, 9.344], [3.814, 0.082, 8.465], [1.738, 9.137, 7.541], [10.354, 5.166, 9.906], [9.16, 8.444, 10.611], [6.114, 3.829, 10.639], [1.366, 1.685, 12.064], [3.385, 6.347, 11.875], [0.465, 4.179, 5.876], [3.65, 2.209, 5.599], [4.446, 5.938, 10.655], [7.324, 10.124, 22.6], [2.076, 3.113, 22.617], [7.584, 8.335, 18.436], [2.076, 10.117, 22.605], [4.519, 6.61, 22.666], [2.34, 8.42, 18.525], [5.948, 3.113, 21.126], [9.763, 3.117, 22.663], [7.323, 3.12, 22.593], [0.703, 10.118, 21.133], [9.765, 6.62, 22.657], [0.41, 10.404, 15.335], [6.225, 8.497, 16.908], [8.792, 7.964, 16.673], [3.965, 4.969, 17.096], [4.907, 3.057, 17.21], [7.596, 4.805, 18.489], [2.076, 6.62, 22.616], [4.52, 3.108, 22.661], [0.705, 3.119, 21.142], [2.435, 4.938, 18.545], [8.732, 3.115, 18.872], [10.089, 4.868, 20.848], [4.932, 10.172, 17.124], [2.112, 8.365, 20.653], [0.988, 10.194, 18.97], [6.226, 10.08, 18.955], [3.557, 1.461, 16.759], [7.36, 8.367, 20.648], [10.18, 6.582, 17.451], [10.087, 8.369, 20.842], [0.967, 6.59, 19.049], [2.115, 4.87, 20.66], [8.618, 8.368, 22.23], [3.368, 1.36, 22.238], [7.601, 1.313, 18.487], [1.026, 1.545, 17.144], [7.362, 4.875, 20.644], [2.411, 1.419, 18.596], [4.519, 10.11, 22.664], [8.735, 6.601, 18.863], [9.765, 10.118, 22.656], [8.615, 1.368, 22.227], [7.359, 1.368, 20.642], [0.837, 8.326, 17.181], [3.462, 6.725, 18.786], [10.088, 1.371, 20.843], [4.832, 1.361, 20.842], [3.503, 3.124, 18.744], [6.198, 6.532, 18.753], [4.837, 4.864, 20.851], [3.368, 8.36, 22.239], [6.181, 3.194, 18.953], [4.858, 6.816, 17.195], [8.615, 4.868, 22.23], [10.337, 10.214, 17.219], [5.95, 10.114, 21.131], [0.964, 3.172, 19.057], [6.162, 1.376, 17.097], [1.047, 4.899, 17.074], [2.112, 1.372, 20.654], [4.836, 8.362, 20.848], [9.072, 4.861, 17.007], [7.325, 6.619, 22.61], [8.722, 10.011, 18.526], [0.706, 6.618, 21.139], [5.954, 6.614, 21.136], [3.371, 4.861, 22.244], [10.19, 3.178, 17.479], [3.505, 10.186, 18.656], [9.861, 9.51, 12.758], [3.668, 8.406, 16.889], [8.092, 7.57, 13.214], [5.934, 6.34, 15.401], [0.38, 4.154, 12.359], [3.279, 3.905, 14.006], [4.909, 10.435, 15.106], [9.99, 0.664, 11.716], [6.61, 4.276, 16.684], [7.389, 8.018, 15.123], [6.828, 0.356, 11.482], [8.159, 5.7, 13.141], [5.918, 3.094, 12.646], [1.948, 1.175, 15.453], [9.048, 1.475, 16.971], [6.338, 1.276, 13.081], [9.296, 0.175, 14.314]]}, "structure_after_r2SCAN": {"cell_angstrom": [10.5, 10.5, 28.0], "elements": "Si O O Si O O O O O O O O O O Si O O O O Si O Si O Si O O O Si O O Si O Si Si O O O O O Si O O Si Si Si Si Si O O O O O O Si Si O O O Si Si Si Si O O O O O O Si Si O O O O Hf O O Hf Hf O O Hf O O O O O Hf Hf O O Hf Hf O O Hf O O O O O Hf O O O Hf Hf Hf O O Hf O O O Hf O O O O O O O O Hf O Hf Hf Hf Hf O O O O O O O O Hf Hf Hf Hf O O O O O O Mg O Mg O Mg Li Li Mg Mg O O Mg", "tags": "100111110011010010000000101011011001100100010100000110010011110011111001221221222221111112221121211121212221121212221122112211212111221212221111111111111111111", "positions_angstrom": [[5.392, 5.048, 9.91], [6.033, 1.217, 6.371], [3.886, 8.082, 8.687], [6.148, 5.06, 15.043], [1.586, 3.093, 14.334], [5.617, 9.475, 12.905], [3.471, 0.265, 11.929], [8.311, 1.213, 10.761], [4.447, 2.524, 8.097], [1.002, 2.716, 5.334], [4.91, 3.947, 14.96], [10.309, 0.337, 9.598], [8.086, 0.843, 8.057], [1.085, 8.242, 9.577], [3.244, 1.565, 8.627], [6.092, 9.52, 7.903], [3.532, 5.831, 13.189], [9.304, 9.105, 8.105], [6.905, 5.936, 6.099], [1.547, 9.244, 5.938], [5.449, 5.414, 8.35], [9.769, 4.477, 8.567], [0.288, 3.91, 7.466], [2.596, 6.413, 6.061], [7.501, 10.228, 14.555], [10.462, 9.365, 5.659], [10.283, 6.823, 12.088], [6.982, 0.121, 7.073], [3.814, 2.926, 12.457], [6.978, 4.719, 13.706], [2.14, 1.703, 5.949], [2.066, 6.046, 10.985], [9.384, 8.24, 12.239], [4.805, 9.402, 8.874], [7.857, 9.764, 6.005], [9.19, 3.009, 9.066], [3.49, 8.154, 11.828], [8.753, 5.523, 7.876], [1.642, 5.239, 5.463], [0.592, 2.908, 13.073], [5.622, 3.816, 6.198], [9.032, 7.354, 6.042], [8.516, 5.862, 6.312], [6.082, 0.229, 13.953], [4.952, 2.414, 6.547], [2.997, 1.799, 11.692], [9.152, 8.893, 6.47], [4.192, 6.049, 6.041], [2.104, 0.169, 5.397], [2.278, 7.878, 5.356], [9.487, 4.816, 5.451], [2.932, 2.054, 10.089], [9.738, 2.082, 13.232], [5.515, 5.344, 6.714], [2.284, 7.912, 8.438], [5.265, 9.566, 10.41], [2.138, 6.531, 7.616], [2.01, 1.713, 7.585], [10.171, 9.145, 9.468], [4.425, 9.458, 11.846], [0.536, 5.629, 11.301], [8.918, 1.415, 9.32], [3.814, 0.082, 8.465], [1.738, 9.137, 7.541], [10.375, 5.239, 9.855], [9.17, 8.565, 10.602], [6.11, 3.922, 10.67], [1.384, 1.836, 12.04], [3.398, 6.527, 11.808], [0.465, 4.179, 5.876], [3.65, 2.209, 5.599], [4.578, 6.136, 10.687], [7.34, 10.513, 22.49], [2.092, 3.502, 22.507], [7.596, 8.707, 18.334], [2.093, 10.507, 22.495], [4.536, 6.999, 22.556], [2.355, 8.791, 18.426], [5.965, 3.502, 21.015], [9.78, 3.506, 22.553], [7.34, 3.51, 22.483], [0.72, 10.508, 21.023], [9.782, 7.009, 22.547], [0.417, 10.738, 15.258], [6.233, 8.844, 16.797], [8.807, 8.345, 16.573], [3.963, 5.329, 16.967], [4.919, 3.416, 17.132], [7.618, 5.188, 18.39], [2.092, 7.009, 22.505], [4.536, 3.497, 22.551], [0.722, 3.508, 21.032], [2.446, 5.307, 18.431], [8.754, 3.5, 18.759], [10.105, 5.257, 20.738], [4.944, 10.53, 17.061], [2.128, 8.755, 20.543], [1.0, 10.577, 18.868], [6.238, 10.454, 18.834], [3.574, 1.818, 16.669], [7.377, 8.756, 20.538], [10.196, 6.958, 17.347], [10.103, 8.758, 20.732], [0.995, 6.965, 18.928], [2.132, 5.26, 20.55], [8.635, 8.757, 22.12], [3.384, 1.75, 22.128], [7.613, 1.702, 18.377], [1.028, 1.909, 17.048], [7.378, 5.265, 20.534], [2.417, 1.797, 18.501], [4.535, 10.5, 22.554], [8.762, 6.986, 18.761], [9.781, 10.507, 22.546], [8.631, 1.757, 22.117], [7.375, 1.758, 20.532], [0.85, 8.708, 17.09], [3.489, 7.094, 18.673], [10.104, 1.76, 20.733], [4.849, 1.75, 20.732], [3.523, 3.5, 18.648], [6.217, 6.907, 18.63], [4.854, 5.253, 20.74], [3.384, 8.749, 22.129], [6.204, 3.569, 18.841], [4.856, 7.18, 17.094], [8.632, 5.257, 22.12], [10.34, 10.578, 17.152], [5.966, 10.503, 21.021], [0.983, 3.562, 18.937], [6.174, 1.744, 16.99], [1.06, 5.267, 16.951], [2.128, 1.762, 20.544], [4.852, 8.751, 20.738], [9.076, 5.245, 16.893], [7.342, 7.008, 22.499], [8.728, 10.389, 18.428], [0.723, 7.008, 21.028], [5.971, 7.003, 21.026], [3.387, 5.25, 22.134], [10.201, 3.553, 17.373], [3.514, 10.564, 18.571], [9.972, 9.668, 12.718], [3.678, 8.783, 16.797], [8.208, 7.731, 13.2], [5.931, 6.672, 15.27], [0.437, 4.328, 12.278], [3.244, 4.145, 13.98], [4.897, 10.764, 15.023], [10.064, 0.803, 11.67], [6.616, 4.641, 16.588], [7.398, 8.281, 15.058], [6.813, 0.501, 11.436], [8.239, 5.887, 13.112], [5.894, 3.315, 12.7], [1.979, 1.45, 15.402], [9.047, 1.851, 16.864], [6.29, 1.464, 12.95], [9.307, 0.396, 14.24]]}, "run_times": ["melt and quench of 2 cells with the learned potential PET-MAD, 64 runs (159 atoms): 2,486 to 4,878 s each on 4 vCPUs (AMD EPYC, Intel Xeon).", "r²SCAN relaxation, 127 runs (159 atoms): 87 to 1,360 s each on 16 vCPUs (AMD EPYC, Intel Xeon).", "HSE06 single point, 4 runs (159 atoms): 569 to 758 s each on 16 vCPUs (Intel Xeon)."]}